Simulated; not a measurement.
{"formula": "TlV3O8", "space_group": "P2_1/m", "property": "large polarons", "method": {"name": "r²SCAN, by Fröhlich's model and Feynman's solution of it, from the band masses, the Born charges and the vibrations at Γ", "program": "dft", "known_error": "In our tests on six simple semiconductors and halides, the electrons' coupling lay within 20% of the value that follows from measurements in five (listed by Devreese, arXiv:cond-mat/0004497) and was half of it in CuCl (whose measured phonon we took from memory), and holes, edges of d or f bands and compounds of Pb, Bi or Po weren't tested."}, "notes": ["Spin–orbit coupling is left out. Where an edge is made of the levels of Tl, other than s levels, it can change that carrier's mass severalfold, and the other values change with the mass.", "Masses are in electron masses, at the polar phonons' energy from each band edge, and α is the Fröhlich coupling. The model leaves out short-range forces, which can trap a carrier whatever its α.", "Here k is in the reciprocal vectors of the cell that is given.", "The remaining notes are on the crystal's structure and ground state.", "The gap in r²SCAN is typically 20 to 30% too narrow, by our tests."], "caution": "Some of these results are doubtful; see the notes after them.", "structure": {"cell": {"a": 5.016, "b": 8.409, "c": 7.85, "beta": 98.09}, "sites": [["Tl", "2e", 0.0274, 0.25, 0.4418], ["V", "2e", 0.0746, 0.25, 0.9291], ["V", "4f", 0.4442, 0.5544, 0.1838], ["O", "2e", 0.4114, 0.25, 0.7454], ["O", "2e", 0.8896, 0.25, 0.0777], ["O", "4f", 0.1207, 0.6005, 0.2262], ["O", "4f", 0.3185, 0.0879, 0.9946], ["O", "4f", 0.4232, 0.5634, 0.6688]], "relaxed_in": "r²SCAN", "starting_structure": "a measured one from the Crystallography Open Database"}, "values": {"electron_frohlich_coupling": null, "electron_polaron_binding_meV": null, "electron_polaron_mass_m_e": null, "hole_frohlich_coupling": null, "hole_polaron_binding_meV": null, "hole_polaron_mass_m_e": null, "mean_longitudinal_polar_phonon_meV": null}, "ground_state": {"method": "r²SCAN", "program": "dft", "energy_above_hull_meV_per_atom": 0, "magnetic_order": "none"}, "notes_on_the_results": {"notes": ["A polar vibration is so soft that the coupling depends on small errors in the forces. The lowest polar one lies at 27 cm⁻¹, and its kinetic energy is 57% Tl, 21% V and 21% O. Adding (2.5 meV)² to the square of each vibration's energy changes the coupling by more than our limit of 8%.", "ε∞ is 4.91 and ε₀ is 22.2, and 1/ε∞ − 1/ε₀, as a mean over directions, is 0.156. The longitudinal polar modes that screen most lie between 9 and 100 meV. One mean stands for them only roughly. Of all this, only ε∞ counts as a value.", "Electrons, at the zone-boundary point k = (0.5, 0, −0.5): the conductivity mass is 2.5, and α uses ⟨√m⟩² = 3.0. Summed over the polar modes, α is 5.64, and with a mean phonon of 42 meV the length √(ħ/2mω) is 5.5 Å. The polaron is bound by 259 meV, and its mass is 24. With the band's anisotropy, the coupling is taken to add to the polaron's mass as α = 6.49 would in a round band. By direction and band, the masses run from about 1.6 to 17 or more, so one mass stands for them only roughly. The polaron's binding and mass are unsure, since so strongly coupled a carrier may well trap itself and hop, which a large polaron's model doesn't describe. None of these numbers for the electrons counts as a value, since they rest on that soft vibration.", "Holes, at the zone-boundary point k = (0.5, 0, −0.5): the conductivity mass is 1.9, and α uses ⟨√m⟩² = 2.0. Summed over the polar modes, α is 4.44, and with a mean phonon of 44 meV the length √(ħ/2mω) is 6.5 Å. The polaron is bound by 210 meV, and its mass is 7.1. With the band's anisotropy, the coupling is taken to add to the polaron's mass as α = 4.95 would in a round band. By direction and band, the masses run from about 1.2 to 4.2 or more, so one mass stands for them only roughly. None of these numbers for the holes counts as a value, since they rest on that soft vibration.", "The remaining notes are on the crystal's structure and ground state.", "Learned potentials relaxed some other structures of this formula and put them higher, and DFT didn't calculate them, so one may still be lower."]}, "run_times": {"this_property": ["r²SCAN DFPT Γ-point phonons, permittivity and Born charges with their ground state (24 atoms, 48 k-points, further k-points of its own for the field's response): 89 s on 16 vCPUs (Intel Xeon).", "r²SCAN DFPT Γ-point phonons with their ground state (24 atoms, 200 k-points): 4.7 min on 16 vCPUs (Intel Xeon).", "r²SCAN single point with band energies (24 atoms, 36 k-points, bands at 105 k-points): 14 s on 16 vCPUs (Intel Xeon).", "Together these used 1.7 vCPU-hours."]}}